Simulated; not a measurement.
{"formula": "AcTcO4Br", "space_group": "C2/m", "property": "effective masses", "method": {"name": "r²SCAN without spin–orbit coupling or phonons, as the bare bands' conductivity masses, averaged over each edge's carriers at 300 K", "program": "The DFT code and BoltzTraP2 26.3.1"}, "notes": ["A carrier's mass is the harmonic mean over directions.", "The distance to the next band is the least at one k-point, among the states within 0.1 eV of the edge.", "Spin–orbit coupling on its heavy atoms can change the masses markedly.", "The moments are held in their order, which a real crystal may have lost at 300 K. Another order, even of nearly the same energy, can halve or double a heavy mass.", "Values are capped at 50 mₑ. A heavier mass is only rough, and the interpolation's noise can make it far too light.", "The remaining notes are on the crystal's structure and ground state.", "r²SCAN can choose the wrong magnetic order, or give one to a crystal that really has none."], "caution": "Some of these results are doubtful; see the notes after them.", "values": {"electron_mass_mₑ": 7.6, "electron_masses_by_direction_mₑ": {"along a": 4.0, "along b": 7.9, "normal to the ab plane": 43}, "electron_density_of_states_mass_mₑ": 4.9, "effective_density_of_conduction_states_at_300_K_per_cm3": 2.8e+20, "distance_to_the_next_conduction_band_of_its_spin_eV": 0.19, "hole_mass_mₑ": "over 50", "hole_masses_by_direction_mₑ": {"at 2° from a": 47, "along b": "over 50", "at 2° from the normal to the ab plane": "over 50"}, "hole_density_of_states_mass_mₑ": 20, "effective_density_of_valence_states_at_300_K_per_cm3": 2.2e+21, "distance_to_the_next_valence_band_of_its_spin_eV": 0.0}, "structure": {"cell": {"a": 11.07, "b": 7.583, "c": 7.237, "beta": 102.49}, "sites": [["Ac", "4i", 0.2288, 0, 0.1264], ["Tc", "4i", 0.3704, 0, 0.7287], ["O", "4i", 0.2897, 0, 0.496], ["O", "4i", 0.4703, 0, 0.2231], ["O", "8j", 0.1843, 0.3262, 0.1384], ["Br", "4i", 0.0252, 0, 0.7526]], "relaxed_in": "r²SCAN", "starting_structure": "a calculated one from the Alexandria database"}, "ground_state": {"method": "r²SCAN", "program": "dft", "energy_above_hull_meV_per_atom": 22, "magnetic_order": "antiferromagnetic", "kind_of_order_is_decided_in_this_method": false}, "notes_on_the_results": {"notes": ["Holes: 46.8 mₑ at 2° from a, 140 along b and 390 at 2° from the normal to the ab plane, with a harmonic mean of 97. Their density-of-states mass, with all bands and valleys, is 19.6 mₑ. At the edge's own wavevector, the next band of its spin lies 0.04 eV lower. Among the states within 0.1 eV of the edge, that vertical distance falls to zero.", "The gap of these bands, 0.53 eV, is well under HSE06's, 1.88, so their edges may be other states than the real ones, or have other shapes.", "The magnetic cell is twice as large as the crystal's primitive cell. That folds the bands, so the next band can be the same one, brought from another wavevector.", "The remaining notes are on the crystal's structure and ground state.", "The magnetic order is undecided, since the lowest states are too close to rank with confidence.", "The gap depends on the order: in r²SCAN and on the same k-points, another state, with a net moment of 1.0 μB per formula unit, has a gap that is 0.16 eV narrower.", "Without a U, the gap in r²SCAN of a compound with moments on an open d shell can be several times too narrow."], "on_the_method": {"known_error": "We have no test on magnets or on bands as narrow as its electrons' and holes', whose masses depend strongly on the functional, and whose real carriers often hop as small polarons."}}, "run_times": {"this_property": ["r²SCAN single point with band energies, 5 runs (28 atoms, 72 k-points, spin-polarised): from 37 s (bands at 1 k-point) to 6.2 min (bands at 320 k-points) on 16 vCPUs (Intel Xeon), summing to 17 min.", "BoltzTraP2, band interpolation and Boltzmann transport (28 atoms, 10 bands, 166 irreducible k-points): 4 s on 4 vCPUs (AMD EPYC).", "Together these used 4.5 vCPU-hours."]}}